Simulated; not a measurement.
{"formula": "Mo2P4O15", "space_group": "P2_1", "property": "Bader charges", "method": {"name": "r²SCAN+U (U = 2.7 eV on Mo), with Bader's analysis of the density", "program": "our DFT code", "known_error": "In our tests on over 100 crystals, our DFT code's and VASP's mean charges of an element differed by 0.01 e in the median, and by about 0.3 e at most, in perchlorates, where our DFT code's match a calculation with all the electrons."}, "notes": ["Sites are numbered by element in the order of the structure's list, and are given only where an element's atoms differ by 0.05 e or more.", "A Bader charge is not an oxidation state: in a salt it's usually smaller, and in an alloy it also counts how the atoms share the space.", "Our own script averages the atoms' charges, and gives any maximum of the density on a bond between two like atoms of a non-metal or metalloid to those atoms.", "The remaining notes are on the crystal's structure and ground state.", "The gap in r²SCAN+U may be too narrow, but a U on Mo or W can also open a gap in a crystal that is really a metal.", "r²SCAN+U can choose the wrong magnetic order, or give one to a crystal that really has none.", "A U can give moments to a compound with one d electron that really has none, as it does the metal SrVO₃, and VO₂, whose ions really pair."], "caution": "The crystal's structure or ground state is in some doubt; see the notes after the results.", "values": {"mean_charges_e": {"Mo": 2.72, "P": 3.92, "O": -1.41}, "charges_of_unlike_sites_e": {"O1": -1.46, "O2": -1.46, "O3": -0.73, "O4": -0.73, "O5": -1.49, "O6": -1.47, "O7": -1.47, "O8": -1.47, "O9": -1.51, "O10": -1.52, "O11": -1.6, "O12": -1.61, "O13": -1.5, "O14": -1.49, "O15": -1.62}, "mean_basin_volumes_Å3": {"Mo": 9.9, "P": 2.8, "O": 16.5}}, "structure": {"cell": {"a": 8.351, "b": 6.64, "c": 10.843, "beta": 105.84}, "sites": [["Mo", "2a", 0.1912, 0, 0.4075], ["Mo", "2a", 0.2109, 0.9945, 0.9042], ["P", "2a", 0.1742, 0.3087, 0.142], ["P", "2a", 0.1898, 0.6976, 0.6574], ["P", "2a", 0.4152, 0.3752, 0.6109], ["P", "2a", 0.4178, 0.6298, 0.1442], ["O", "2a", 0.016, 0.4222, 0.0753], ["O", "2a", 0.0371, 0.5816, 0.5834], ["O", "2a", 0.1541, 0.7851, 0.3274], ["O", "2a", 0.1608, 0.1625, 0.7872], ["O", "2a", 0.1612, 0.1867, 0.2555], ["O", "2a", 0.1897, 0.748, 0.793], ["O", "2a", 0.2272, 0.8785, 0.5854], ["O", "2a", 0.2445, 0.1915, 0.0496], ["O", "2a", 0.2801, 0.2749, 0.5118], ["O", "2a", 0.3085, 0.7811, 0.0612], ["O", "2a", 0.3125, 0.4746, 0.2003], ["O", "2a", 0.3446, 0.5486, 0.6797], ["O", "2a", 0.4454, 0.9632, 0.4337], ["O", "2a", 0.4632, 0.0181, 0.9126], ["O", "2a", 0.4805, 0.2234, 0.7242]], "relaxed_in": "r²SCAN+U (U = 2.7 eV on Mo)", "starting_structure": "a calculated one from the Materials Project"}, "ground_state": {"method": "r²SCAN+U", "program": "our DFT code", "energy_above_hull_meV_per_atom": 0, "magnetic_order": "antiferromagnetic"}, "notes_on_the_results": {"notes": ["The basins leave out 4% of the cell, where the density is under 0.001 electrons per bohr³.", "The remaining notes are on the crystal's structure and ground state.", "The crystal's relaxation began in space group Pc with 42 atoms in the primitive cell, and didn't keep that symmetry.", "The pattern of the opposed spins is in doubt, since the order that was lowest in rougher runs seems to lack a change of structure by which the ground state gained."]}, "run_times": {"this_property": ["Our DFT code, r²SCAN+U single point with Bader charges (42 atoms, 72 k-points, spin-polarised): 3.5 min on 16 vCPUs (AMD EPYC)."]}}